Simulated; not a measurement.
{"formula": "SrNb2O6", "space_group": "Pbam", "property": "phonon spectrum", "method": {"name": "harmonic phonons by finite displacements in r²SCAN", "program": "Our DFT code for the forces and phonopy 4.13 for the interpolation, with our own scripts for the force constants and sums", "known_error": "In our tests of r²SCAN, 11 of 136 crystals with a measured structure had an imaginary mode, and in 7 crystals whose lowest mode was at 20i to 73i cm⁻¹, VASP's lay within 9 cm⁻¹ of it."}, "notes": ["The force constants are from frozen waves at 8 distinct wavevectors, on a superlattice that is at least 7 Å across.", "The LO–TO splitting is from Born charges and ε∞ found by perturbation theory in our DFT code with r²SCAN.", "The optical frequencies at Γ are without the shift of the longitudinal modes.", "The zone's boundary is listed only where a wave doubles the cell.", "The dispersion's lines are in the reciprocal axes of the conventional cell, and run from Γ up to the wave that doubles the primitive cell. A point with * is interpolated, which is least sure for the lowest branches, and can make a real mode imaginary. At ζ = 0 the longitudinal modes have their shift for that direction. On a superlattice under 10 Å across, a low mode with * can be off by half or more, as one was in our test of HfVGe.", "A negative frequency is an imaginary one.", "Wavevectors q are in the reciprocal axes of the conventional cell.", "The remaining notes are on the crystal's structure and ground state.", "In a wide-gap oxide of Ti, V, Nb, Ta, Mo or W, the gap in r²SCAN is typically 0 to 15% below the measured edge of absorption, by our tests."], "caution": "Some of these results are doubtful; see the notes after them.", "values": {"has_imaginary_modes": true, "most_imaginary_frequency_cm-1": -76, "most_imaginary_at": "q = (0, 0, 1/2)", "highest_frequency_cm-1": 904, "optical_frequencies_at_gamma_cm-1": [59, 62, 68, 71, 76, 96, 108, 111, 114, 136, 138, 164, 170, 178, 186, 193, 196, 210, 250, 252, 263, 270, 292, 301, 306, 308, 314, 318, 321, 336, 347, 359, 367, 398, 414, 422, 425, 457, 463, 500, 524, 529, 545, 550, 659, 668, 704, 711, 754, 831, 863], "highest_longitudinal_frequency_at_gamma_cm-1": 875, "frequencies_at_zone_boundary_cm-1": {"q = (0, 0, 1/2)": [-76, 39, 67, 84, 86, 93, 108, 119, 130, 140, 148, 151, 152, 173, 188, 193, 201, 202, 218, 249, 265, 276, 296, 309, 333, 337, 342, 344, 344, 354, 363, 367, 371, 379, 416, 419, 436, 437, 438, 449, 464, 488, 552, 596, 606, 632, 643, 646, 668, 672, 871, 885, 893, 904], "q = (0, 1/2, 1/2)": [-46, -46, 69, 69, 114, 114, 115, 115, 117, 117, 143, 143, 161, 161, 192, 192, 220, 220, 238, 238, 247, 247, 312, 312, 334, 334, 346, 346, 350, 350, 359, 359, 376, 376, 421, 421, 438, 438, 439, 439, 479, 479, 572, 572, 620, 620, 650, 650, 667, 667, 876, 876, 901, 901], "q = (0, 1/2, 0)": [44, 44, 53, 53, 63, 63, 73, 73, 105, 105, 110, 110, 134, 134, 176, 176, 185, 185, 192, 192, 249, 249, 275, 275, 291, 291, 300, 300, 307, 307, 319, 319, 352, 352, 365, 365, 404, 404, 435, 435, 463, 463, 509, 509, 540, 540, 664, 664, 706, 706, 756, 756, 865, 865], "q = (1/2, 0, 1/2)": [45, 45, 49, 49, 101, 101, 114, 114, 132, 132, 137, 137, 192, 192, 195, 195, 204, 204, 220, 220, 275, 275, 286, 286, 294, 294, 335, 335, 352, 352, 364, 364, 414, 414, 425, 425, 447, 447, 455, 455, 462, 462, 564, 564, 624, 624, 647, 647, 663, 663, 885, 885, 892, 892], "q = (1/2, 0, 0)": [49, 49, 72, 72, 75, 75, 83, 83, 97, 97, 128, 128, 140, 140, 160, 160, 187, 187, 202, 202, 204, 204, 248, 248, 269, 269, 296, 296, 320, 320, 328, 328, 337, 337, 361, 361, 397, 397, 474, 474, 498, 498, 516, 516, 535, 535, 604, 604, 658, 658, 801, 801, 842, 842], "q = (1/2, 1/2, 1/2)": [49, 49, 63, 63, 100, 100, 103, 103, 127, 127, 149, 149, 177, 177, 208, 208, 217, 217, 219, 219, 242, 242, 291, 291, 323, 323, 325, 325, 343, 343, 375, 375, 410, 410, 419, 419, 455, 455, 456, 456, 457, 457, 559, 559, 627, 627, 653, 653, 657, 657, 886, 886, 892, 892], "q = (1/2, 1/2, 0)": [54, 54, 73, 73, 75, 75, 77, 77, 97, 97, 122, 122, 148, 148, 165, 165, 195, 195, 208, 208, 210, 210, 239, 239, 250, 250, 305, 305, 320, 320, 324, 324, 343, 343, 357, 357, 410, 410, 474, 474, 485, 485, 516, 516, 535, 535, 602, 602, 657, 657, 801, 801, 843, 843]}, "dispersion_cm-1": {"(ζ, 0, 0)": {"ζ = 0": [0, 0, 0, 59, 63, 68, 71, 76, 96, 108, 111, 114, 136, 164, 170, 177, 178, 186, 193, 196, 210, 250, 252, 263, 270, 301, 304, 306, 308, 314, 318, 321, 337, 359, 367, 377, 398, 414, 422, 457, 463, 489, 500, 524, 529, 545, 550, 668, 704, 711, 721, 831, 832, 863], "ζ = 1/4*": [47, 50, 52, 63, 64, 73, 75, 84, 104, 104, 105, 110, 138, 151, 159, 177, 178, 187, 195, 198, 222, 232, 238, 257, 270, 282, 298, 302, 313, 321, 323, 326, 337, 346, 355, 379, 394, 403, 454, 469, 471, 502, 505, 525, 527, 542, 567, 641, 671, 688, 767, 821, 833, 856], "ζ = 1/2": [49, 49, 72, 72, 75, 75, 83, 83, 97, 97, 128, 128, 140, 140, 160, 160, 187, 187, 202, 202, 204, 204, 248, 248, 269, 269, 296, 296, 320, 320, 328, 328, 337, 337, 361, 361, 397, 397, 474, 474, 498, 498, 516, 516, 535, 535, 604, 604, 658, 658, 801, 801, 842, 842]}, "(0, ζ, 0)": {"ζ = 0": [0, 0, 0, 59, 62, 71, 76, 84, 108, 108, 111, 114, 136, 138, 170, 172, 178, 186, 196, 210, 250, 252, 263, 264, 270, 292, 301, 306, 308, 318, 321, 336, 347, 356, 359, 367, 398, 414, 425, 442, 457, 463, 500, 524, 529, 545, 659, 668, 704, 711, 754, 756, 863, 867], "ζ = 1/4*": [25, 28, 37, 55, 63, 72, 75, 79, 97, 109, 111, 126, 126, 137, 173, 174, 178, 188, 196, 201, 249, 251, 270, 272, 273, 294, 296, 307, 311, 312, 322, 323, 348, 357, 359, 369, 398, 411, 429, 440, 459, 463, 503, 517, 534, 544, 661, 667, 704, 709, 755, 756, 864, 866], "ζ = 1/2": [44, 44, 53, 53, 63, 63, 73, 73, 105, 105, 110, 110, 134, 134, 176, 176, 185, 185, 192, 192, 249, 249, 275, 275, 291, 291, 300, 300, 307, 307, 319, 319, 352, 352, 365, 365, 404, 404, 435, 435, 463, 463, 509, 509, 540, 540, 664, 664, 706, 706, 756, 756, 865, 865]}, "(0, 0, ζ)": {"ζ = 0": [0, 0, 0, 59, 62, 68, 71, 76, 96, 108, 111, 114, 136, 138, 164, 178, 186, 193, 196, 210, 250, 252, 263, 270, 292, 301, 306, 308, 310, 314, 321, 336, 347, 359, 367, 398, 409, 414, 422, 425, 457, 463, 500, 524, 529, 550, 659, 668, 704, 711, 754, 831, 863, 875], "ζ = 1/4*": [-30, 36, 68, 73, 100, 113, 118, 128, 128, 131, 142, 145, 164, 188, 191, 198, 199, 199, 223, 234, 238, 249, 271, 276, 280, 287, 288, 342, 348, 352, 352, 360, 375, 386, 387, 394, 406, 411, 423, 439, 453, 455, 550, 576, 588, 593, 655, 657, 688, 688, 815, 854, 878, 882], "ζ = 1/2": [-76, 39, 67, 84, 86, 93, 108, 119, 130, 140, 148, 151, 152, 173, 188, 193, 201, 202, 218, 249, 265, 276, 296, 309, 333, 337, 342, 344, 344, 354, 363, 367, 371, 379, 416, 419, 436, 437, 438, 449, 464, 488, 552, 596, 606, 632, 643, 646, 668, 672, 871, 885, 893, 904]}}, "density_of_states": {"bin_width_cm-1": 50, "percent_of_modes": [3, 7, 12, 8, 9, 7, 10, 7, 8, 5, 2, 4, 4, 5, 0, 1, 2, 5, 0], "percent_imaginary": 0.6}, "mean_frequency_cm-1": null, "zero_point_energy_meV_per_atom": null, "vibrational_entropy_J_per_K_mol_atoms": null, "isochoric_heat_capacity_J_per_K_mol_atoms": null}, "structure": {"cell": {"a": 5.862, "b": 10.669, "c": 3.847}, "sites": [["Sr", "2a", 0, 0, 0], ["Nb", "4h", 0.0452, 0.3519, 0.5], ["O", "4g", 0.1023, 0.3606, 0], ["O", "4h", 0.1031, 0.8024, 0.5], ["O", "4h", 0.2102, 0.54, 0.5]], "relaxed_in": "r²SCAN", "starting_structure": "a guess, made by putting other elements into another crystal's structure, and relaxing or resizing it with learned potentials"}, "ground_state": {"method": "r²SCAN", "program": "our DFT code", "energy_above_hull_meV_per_atom": 22, "magnetic_order": "none"}, "notes_on_the_results": {"notes": ["There are imaginary modes at 2 of the 8 wavevectors that were calculated. The lowest calculated mode is 76i cm⁻¹ at q = (0, 0, 1/2). It has 76% of its kinetic energy on O and 20% on Sr. O moves furthest. So the crystal would distort at 0 K, unless zero-point motion prevents it. Heat can make such a structure stable, which harmonic phonons can't show.", "The sums over the modes don't count as values, since they need every mode to be real. With every imaginary mode, which is 0.6% of all, taken as a real one of the same size, the sums over the zone give a mean frequency of 349 cm⁻¹, a zero-point energy of 64.9 meV per atom, and at 298 K an entropy of 21.6 and a heat capacity of 19.2 J/(K·mol of atoms). The lowest gap in the spectrum runs from 711 to 721 cm⁻¹.", "The remaining notes are on the crystal's structure and ground state.", "The crystal lies 22 meV per atom above another structure of this formula, a measured one (COD 1530911) in space group P2_1/c."]}, "run_times": {"this_property": ["Our DFT code, r²SCAN single point, 21 runs (18 atoms, 64 k-points): 16 to 32 s each on 4 vCPUs (AMD EPYC), summing to 9.4 min.", "Our DFT code, r²SCAN single point, 61 runs (36 atoms, 32 k-points): 13 to 22 s each on 16 vCPUs (AMD EPYC), summing to 17 min.", "Our DFT code, r²SCAN DFPT permittivity and Born charges with their ground state (18 atoms, 40 k-points, further k-points of its own for the field's response): 18 s on 16 vCPUs (AMD EPYC).", "phonopy, phonon spectrum and thermal properties from given force constants (18 atoms): 4 s on 4 vCPUs (AMD EPYC).", "phonopy, phonon density of states from given force constants (18 atoms): 2 s on 4 vCPUs (AMD EPYC).", "phonopy, phonon dispersion from given force constants (18 atoms): 1 s on 4 vCPUs (AMD EPYC).", "Together these used 5.3 vCPU-hours."]}}